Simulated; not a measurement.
{"molecule": "MnO3Cl", "what": "How chlorotrioxomanganese ionises, takes up an electron and breaks into ions, in the gas", "formula": "ClMnO3", "about": "Each species is calculated as one molecule in vacuum, in its lowest form found. Molecules are chosen to fill series, and some have never been made.", "series": ["The ions of MnOₙCl, in the gas", "Ions by the loss of O from MnOₙCl, in the gas", "Ions by the loss of Cl from MnOₙCl, in the gas"], "method": {"program": "PySCF 2.15.1, with density fitting. Our own code converges most of its orbitals, by direct minimisation, moves the atoms, and does some of its sums in a faster order.", "structures": "Relaxed in ωB97X-D3(BJ) and def2-TZVP (def2-SVP on C and H past 12 atoms), with core potentials beyond Kr, and with diffuse s and p functions for an anion. Differences of its forces gave the harmonic vibrations. Hirshfeld's charges and spins rest on spherical, spin-restricted Hartree–Fock atoms in their ground configurations, with fractional fillings.", "search": "A neutral's shapes, conformers and spins were searched with the learned potential OrbMol-v2, and then with DFT. Each ion was relaxed in its likely spins, first in def2-SVP, from the neutral's structure, from forms that the potential proposed and, with up to 8 atoms, from stretched and bent ones. It's the lowest form that any start reached, even if its bonds changed. Other isomers weren't searched for, and may lie lower. For MnO2Cl⁺, a low form with other bonds that the search had passed over was then tried in ωB97M-V. Whatever its spin, such a further form is given only if, with the shared terms, it's over 0.05 eV below the first in ωB97M-V, and below it in another functional too.", "energies": "Differences of single points on those structures, with all electrons and scalar relativity (X2C), in x2c-TZVPPall with diffuse s, p and d functions (on H, x2c-TZVPall with a diffuse s). Each electronic state is the lowest found in ωB97X-D3(BJ), and the other methods start from it. Open shells are unrestricted, and so is a singlet where that was found to lower it. The main method is ωB97M-V, whose VV10 term is added after convergence, and B2GP-PLYP is a double hybrid. Each species has the spin that is lowest in ωB97M-V, unless all three other functionals put another lower. PBE0, and r²SCAN more so, tend to spread a hole or an extra electron too widely, which makes such ions too stable. An anion counts only if it holds its electron, in ωB97M-V and at its own structure, since the energy of one that doesn't depends on the basis.", "CCSD(T)": "On BHandHLYP's determinant of the same state, in x2c-QZVPPall with diffuse s to f functions (on H, x2c-TZVPPall with diffuse s and p). The empty orbitals are cut to the natural ones with fillings over about 10⁻⁴, and MP2 adds the rest. The valence is correlated, with the outer core of groups 1 to 12 and the filled d shell of groups 13 and 14. It isn't extrapolated to a complete basis.", "shared_terms": "Every method's value includes the same spin–orbit shift, from two-component X2C with Boettger's screening, in a split-valence basis, with 30% exact and 70% non-collinear Slater exchange, whose spin part is scaled where a transition metal's spin would otherwise change. In tests that scaling itself lowered a state by up to 0.14 eV (2% of an ionisation energy), and which states had it isn't recorded. The shift can also miss much of a degenerate level's lowering, which matters most in small radicals of heavy metals. Adiabatic values and thresholds are for 0 K, with the same unscaled zero-point energies. Vertical ones have none. An affinity is positive where the anion lies below the neutral."}, "checks_against_measurements": ["On 24 measured vertical ionisation energies of transition metals' compounds (d⁰ and d¹⁰ halides and oxides, metallocenes and two carbonyls), ωB97M-V is off by a mean of 0.22 eV (2.3%), which passes the limit of 5% that was set beforehand, as do its trends. It had no case like this one, so this counts as unchecked.", "On 23 measured adiabatic ionisation energies of transition metals' compounds (small oxides, carbonyls, Cp compounds and three monofluorides), ωB97M-V is off by a mean of 0.22 eV (2.9%), which passes the limit of 5% that was set beforehand, as do its trends. It had no case like this one, so this counts as unchecked.", "On 36 measured adiabatic electron affinities of transition metals' compounds (mostly oxides and carbonyls, with only two halides), ωB97M-V is off by a mean of 0.20 eV (9.8%), which passes the limit of 12% that was set beforehand, as do its trends. It had no case like this one, so this counts as unchecked.", "On 14 measured vertical detachment energies (two thirds of them of metal halides' closed-shell anions), ωB97M-V is off by a mean of 0.13 eV (2.7%), but that is too few to judge. It gave no value for 1 more. Its mean signed error is -2.0%, and its largest is 0.22 eV. Its differences between related molecules are 17% off, and 5 of the 5 that are clearly not zero have the right sign. The other methods' mean errors are PBE0-D3(BJ) 11.1% on 14, r²SCAN-D4 15.0% on 14, B2GP-PLYP-D3(BJ) 5.4% on 14, CCSD(T) 1.2% on 14.", "On 16 measured thresholds of dissociative ionisation (of halomethanes, three hydrides and three carbonyls), ωB97M-V is off by a mean of 0.25 eV (2.1%), which passes the limit of 3% that was set beforehand, as do its trends. It had no case like this one, so this counts as unchecked.", "Vertical affinities and the other thresholds have no check of their own."], "check_of_the_search": "120 of these molecules, of up to 25 atoms, were drawn at random and calculated again from other starts, with twice the search. Of 63 main-group ones, 59 kept their ionisation energies and adiabatic affinity within 0.05 eV (about 0.5% of an ionisation energy), and in 1 a value changed by over 0.2 eV or only one search found the ion. Of 57 with a transition metal, 54 kept their ionisation energies and adiabatic affinity within 0.05 eV (about 0.5% of an ionisation energy), and in none a value changed by over 0.2 eV or only one search found the ion.", "check_in_a_second_code": "Psi4 1.11 repeated ωB97M-V's single points for 56 small molecules drawn at random, from its own first guess and with no search for the electronic state. Of 99 adiabatic ionisation energies and affinities, 88 agree within 0.02 eV (about 0.2% of an ionisation energy, or 1% of an affinity), and 9 differ by over 0.1 eV. In 8 of those Psi4's total energies are the higher, as they would be if it stopped in a higher state. The median difference is 0.3 meV. ", "doubts": ["Some of these results are doubtful; see the notes after them."], "ionisation": {"vertical_ionisation_energy": {"eV": {"ωB97M-V": 12.12, "PBE0-D3(BJ)": 12.03, "r²SCAN-D4": 11.94, "B2GP-PLYP-D3(BJ)": 17.81, "CCSD(T)": 12.88}, "agreement": "They agree on its sign, and span 5.87 eV (48% of ωB97M-V's).", "of_which_eV": {"spin–orbit": -0.01}}, "adiabatic_ionisation_energy": {"the_ion_is": "rearranged", "eV": {"ωB97M-V": 10.45, "PBE0-D3(BJ)": 10.59, "r²SCAN-D4": 11.53, "B2GP-PLYP-D3(BJ)": 15.71, "CCSD(T)": 12.14}, "agreement": "They agree on its sign, and span 5.26 eV (50% of ωB97M-V's).", "of_which_eV": {"zero-point": -0.04, "spin–orbit": 0.0}}, "the_ion's_relaxation_from_the_neutral's_structure_in_ωB97M-V_eV": -1.64, "the_orbital_that_is_emptied_in_ωB97M-V": {"percent_on": {"Cl 3p": 76, "O 2p": 23}, "rms_radius_Å": 1.6, "without_that_electron_it_is_a": "doublet"}, "notes": ["MnO3Cl⁺ has 1 new O–O contact at a bonding distance (1.26 Å).", "A spectrum is unlikely to show the adiabatic value, since that form is so unlike the neutral, and a barrier may lie between them.", "In the search's def2-SVP, the lowest form with the neutral's bonds is a doublet 1.7 eV higher, which may not be a minimum."]}, "attachment": {"vertical_electron_affinity": {"eV": {"ωB97M-V": 3.81, "PBE0-D3(BJ)": 3.64, "r²SCAN-D4": 3.06, "B2GP-PLYP-D3(BJ)": 1.46, "CCSD(T)": 2.8}, "agreement": "They agree on its sign, and span 2.35 eV (62% of ωB97M-V's).", "of_which_eV": {"spin–orbit": 0.0}}, "adiabatic_electron_affinity": {"eV": {"ωB97M-V": 4.11, "PBE0-D3(BJ)": 3.94, "r²SCAN-D4": 3.47, "B2GP-PLYP-D3(BJ)": -1.93, "CCSD(T)": 3.02}, "agreement": "They disagree on its sign, and span 6.04 eV (147% of ωB97M-V's).", "of_which_eV": {"zero-point": 0.04, "spin–orbit": 0.0}}, "anion's_vertical_detachment_energy": {"eV": {"ωB97M-V": 4.35, "PBE0-D3(BJ)": 4.17, "r²SCAN-D4": 3.58, "B2GP-PLYP-D3(BJ)": 4.08, "CCSD(T)": 4.13}, "agreement": "They agree on its sign, and span 0.77 eV (18% of ωB97M-V's).", "of_which_eV": {"spin–orbit": 0.0}}, "the_ion's_relaxation_from_the_neutral's_structure_in_ωB97M-V_eV": -0.26, "the_extra_electron's_orbital_in_the_relaxed_anion_in_ωB97M-V": {"percent_on": {"O 2p": 70, "Mn 3d": 28}, "rms_radius_Å": 1.3, "note": "One of the two states is a broken-symmetry singlet, which can make this orbital too local.", "without_that_electron_it_is_a": "singlet"}}, "breaking": {"a_threshold_is": "The least energy that an electron has to bring, for two parts at rest in their lowest forms. An ion can appear later than that, since no barrier or rate of breaking is calculated, and attachment happens only at the molecule's resonances, which aren't calculated either. A negative threshold means that the step gives out energy. To break a bond into neutrals or an ion pair, an electron usually has to excite the molecule first, which can take several eV more than the energy given. Only the breaks that are listed were calculated, and another, such as one within a ligand or the loss of H2 or HX, may need less.", "breaks": [{"parts": [{"species": "MnO2Cl", "name": "chlorodioxomanganese", "spins": {"MnO2Cl": "triplet", "MnO2Cl⁺": "doublet", "MnO2Cl⁻": "quartet"}, "in_ωB97M-V_eV": {"adiabatic ionisation energy": 11.19, "adiabatic electron affinity": 3.62}}, {"species": "O", "name": "oxygen atom", "spins": {"O": "triplet", "O⁺": "quartet", "O⁻": "doublet"}, "in_ωB97M-V_eV": {"adiabatic ionisation energy": 13.79, "adiabatic electron affinity": 1.47}}], "thresholds": [{"bond dissociation energy at 0 K": "MnO3Cl → MnO2Cl + O", "eV": {"ωB97M-V": 2.48, "PBE0-D3(BJ)": 2.63, "r²SCAN-D4": 3.84, "B2GP-PLYP-D3(BJ)": 6.54, "CCSD(T)": 3.75}, "agreement": "They agree on its sign, and span 4.06 eV (164% of ωB97M-V's).", "of_which_eV": {"zero-point": -0.13, "spin–orbit": 0.0}}, {"dissociative ionisation": "e⁻ + MnO3Cl → MnO2Cl⁺ + O + 2 e⁻", "eV": {"ωB97M-V": 13.67, "PBE0-D3(BJ)": 13.69, "r²SCAN-D4": 14.57, "B2GP-PLYP-D3(BJ)": 18.87, "CCSD(T)": 15.06}, "agreement": "They agree on its sign, and span 5.20 eV (38% of ωB97M-V's).", "of_which_eV": {"zero-point": -0.19, "spin–orbit": 0.0}, "dissociation_energy_of_MnO3Cl⁺_into_these_in_ωB97M-V_eV": 3.21}, {"dissociative ionisation": "e⁻ + MnO3Cl → MnO2Cl + O⁺ + 2 e⁻", "eV": {"ωB97M-V": 16.26, "PBE0-D3(BJ)": 16.46, "r²SCAN-D4": 17.53, "B2GP-PLYP-D3(BJ)": 20.19, "CCSD(T)": 17.25}, "agreement": "They agree on its sign, and span 3.93 eV (24% of ωB97M-V's).", "of_which_eV": {"zero-point": -0.13, "spin–orbit": 0.0}, "dissociation_energy_of_MnO3Cl⁺_into_these_in_ωB97M-V_eV": 5.81}, {"dissociative attachment": "e⁻ + MnO3Cl → MnO2Cl⁻ + O", "eV": {"ωB97M-V": -1.14, "PBE0-D3(BJ)": -0.83, "r²SCAN-D4": 0.83, "B2GP-PLYP-D3(BJ)": 4.55, "CCSD(T)": 0.58}, "agreement": "They disagree on its sign, and span 5.69 eV (499% of ωB97M-V's).", "of_which_eV": {"zero-point": -0.15, "spin–orbit": 0.0}, "dissociation_energy_of_MnO3Cl⁻_into_these_in_ωB97M-V_eV": 2.97}, {"dissociative attachment": "e⁻ + MnO3Cl → MnO2Cl + O⁻", "eV": {"ωB97M-V": 1.01, "PBE0-D3(BJ)": 1.27, "r²SCAN-D4": 2.35, "B2GP-PLYP-D3(BJ)": 5.17, "CCSD(T)": 2.35}, "agreement": "They agree on its sign, and span 4.16 eV (412% of ωB97M-V's).", "of_which_eV": {"zero-point": -0.13, "spin–orbit": 0.0}, "dissociation_energy_of_MnO3Cl⁻_into_these_in_ωB97M-V_eV": 5.12}, {"ion pair": "e⁻ + MnO3Cl → MnO2Cl⁺ + O⁻ + e⁻", "eV": {"ωB97M-V": 12.2, "PBE0-D3(BJ)": 12.32, "r²SCAN-D4": 13.08, "B2GP-PLYP-D3(BJ)": 17.5, "CCSD(T)": 13.66}, "agreement": "They agree on its sign, and span 5.30 eV (43% of ωB97M-V's).", "of_which_eV": {"zero-point": -0.19, "spin–orbit": 0.0}}]}, {"parts": [{"species": "MnO3", "name": "manganese trioxide", "spins": {"MnO3": "doublet", "MnO3⁺": "triplet", "MnO3⁻": "singlet"}, "in_ωB97M-V_eV": {"adiabatic ionisation energy, to MnO3⁺ (rearranged)": 10.16, "adiabatic electron affinity": 3.81}, "notes": ["MnO3⁺ has 1 new O–O contact at a bonding distance (1.25 Å).", "In the search's def2-SVP, the lowest form with the neutral's bonds is a singlet 2.2 eV higher, which may not be a minimum."]}, {"species": "Cl", "name": "chlorine atom", "spins": {"Cl": "doublet", "Cl⁺": "triplet", "Cl⁻": "singlet"}, "in_ωB97M-V_eV": {"adiabatic ionisation energy": 12.99, "adiabatic electron affinity": 3.59}}], "thresholds": [{"bond dissociation energy at 0 K": "MnO3Cl → MnO3 + Cl", "eV": {"ωB97M-V": 2.12, "PBE0-D3(BJ)": 2.3, "r²SCAN-D4": 2.9, "B2GP-PLYP-D3(BJ)": 3.8, "CCSD(T)": 3.06}, "agreement": "They agree on its sign, and span 1.68 eV (79% of ωB97M-V's).", "of_which_eV": {"zero-point": -0.1, "spin–orbit": -0.04}}, {"dissociative ionisation": "e⁻ + MnO3Cl → MnO3⁺ (rearranged) + Cl + 2 e⁻", "eV": {"ωB97M-V": 12.28, "PBE0-D3(BJ)": 12.47, "r²SCAN-D4": 14.19, "B2GP-PLYP-D3(BJ)": 17.81, "CCSD(T)": 14.53}, "agreement": "They agree on its sign, and span 5.53 eV (45% of ωB97M-V's).", "of_which_eV": {"zero-point": -0.14, "spin–orbit": -0.04}, "dissociation_energy_of_MnO3Cl⁺_into_these_in_ωB97M-V_eV": 1.82}, {"dissociative ionisation": "e⁻ + MnO3Cl → MnO3 + Cl⁺ + 2 e⁻", "eV": {"ωB97M-V": 15.1, "PBE0-D3(BJ)": 15.27, "r²SCAN-D4": 15.93, "B2GP-PLYP-D3(BJ)": 16.69, "CCSD(T)": 15.96}, "agreement": "They agree on its sign, and span 1.59 eV (11% of ωB97M-V's).", "of_which_eV": {"zero-point": -0.1, "spin–orbit": -0.01}, "dissociation_energy_of_MnO3Cl⁺_into_these_in_ωB97M-V_eV": 4.65}, {"dissociative attachment": "e⁻ + MnO3Cl → MnO3⁻ + Cl", "eV": {"ωB97M-V": -1.69, "PBE0-D3(BJ)": -1.16, "r²SCAN-D4": -0.32, "B2GP-PLYP-D3(BJ)": 1.0, "CCSD(T)": -0.79}, "agreement": "They disagree on its sign, and span 2.69 eV (159% of ωB97M-V's).", "of_which_eV": {"zero-point": -0.09, "spin–orbit": -0.04}, "dissociation_energy_of_MnO3Cl⁻_into_these_in_ωB97M-V_eV": 2.42}, {"dissociative attachment": "e⁻ + MnO3Cl → MnO3 + Cl⁻", "eV": {"ωB97M-V": -1.47, "PBE0-D3(BJ)": -1.22, "r²SCAN-D4": -0.67, "B2GP-PLYP-D3(BJ)": 0.29, "CCSD(T)": -0.46}, "agreement": "They disagree on its sign, and span 1.76 eV (120% of ωB97M-V's).", "of_which_eV": {"zero-point": -0.1, "spin–orbit": 0.0}, "dissociation_energy_of_MnO3Cl⁻_into_these_in_ωB97M-V_eV": 2.64}, {"ion pair": "e⁻ + MnO3Cl → MnO3⁺ (rearranged) + Cl⁻ + e⁻", "eV": {"ωB97M-V": 8.69, "PBE0-D3(BJ)": 8.95, "r²SCAN-D4": 10.62, "B2GP-PLYP-D3(BJ)": 14.3, "CCSD(T)": 11.01}, "agreement": "They agree on its sign, and span 5.61 eV (65% of ωB97M-V's).", "of_which_eV": {"zero-point": -0.14, "spin–orbit": 0.0}}]}], "notes": ["In ωB97M-V the lowest dissociative ionisation here is e⁻ + MnO3Cl → MnO3⁺ (rearranged) + Cl + 2 e⁻, at 12.28 eV. Another is lower in B2GP-PLYP-D3(BJ).", "Of the thresholds given, the lowest whose ion keeps its own bonds is e⁻ + MnO3Cl → MnO2Cl⁺ + O + 2 e⁻, at 13.67 eV.", "In ωB97M-V the lowest dissociative attachment here is e⁻ + MnO3Cl → MnO3⁻ + Cl, at -1.69 eV. Another is lower in PBE0-D3(BJ), r²SCAN-D4 and B2GP-PLYP-D3(BJ)."]}, "structures": [{"species": "MnO3Cl", "spin": "singlet", "starts_relaxed": {"by the learned potential": 16, "by DFT": 5}, "in_ωB97X-D3(BJ)": {"parts": [{"part": "Mn", "count": 1, "Hirshfeld_charge_e": 0.54}, {"part": "O", "count": 3, "distances_Å": {"Mn–O": 1.536}, "Hirshfeld_charge_e": -0.16}, {"part": "Cl", "count": 1, "distances_Å": {"Mn–Cl": 2.113}, "Hirshfeld_charge_e": -0.07}], "angles_degrees": {"Cl–Mn–O": [107], "O–Mn–O": [112]}, "zero_point_energy_eV": 0.338, "harmonic_wavenumbers_cm⁻¹": "234 235 340 417 419 478 1087 1121 1122", "atoms_Å": "Mn 0.000 0.000 0.000; O 0.363 -1.422 -0.453; O -1.508 0.153 0.253; O 0.529 1.063 -0.975; Cl 0.969 0.328 1.849"}}, {"species": "MnO3Cl⁺", "spin": "doublet", "⟨S²⟩_in_ωB97M-V": 1.3, "starts_relaxed": {"by the learned potential": 22, "by DFT": 11}, "in_ωB97X-D3(BJ)": {"parts": [{"part": "Mn", "count": 1, "Hirshfeld_charge_e": 0.63, "Hirshfeld_spin": -0.27}, {"part": "O", "count": 2, "distances_Å": {"Mn–O": 1.86}, "Hirshfeld_charge_e": 0.13, "Hirshfeld_spin": 0.62}, {"part": "O", "count": 1, "distances_Å": {"Mn–O": 1.482}, "Hirshfeld_charge_e": -0.02, "Hirshfeld_spin": -0.02}, {"part": "Cl", "count": 1, "distances_Å": {"Mn–Cl": 2.017}, "Hirshfeld_charge_e": 0.14, "Hirshfeld_spin": 0.09}], "angles_degrees": {"Cl–Mn–O": [115, 119, 122], "O–Mn–O": [40, 117, 119]}, "zero_point_energy_eV": 0.299, "harmonic_wavenumbers_cm⁻¹": "63 137 235 255 429 544 581 1220 1364", "atoms_Å": "Mn 0.000 0.000 0.000; O -0.612 -1.702 -0.436; O -1.592 -0.934 -0.233; O 0.405 0.909 -1.098; Cl 0.912 0.145 1.793"}}, {"species": "MnO3Cl⁻", "spin": "doublet", "⟨S²⟩_in_ωB97M-V": 0.78, "starts_relaxed": {"by the learned potential": 22, "by DFT": 9}, "in_ωB97X-D3(BJ)": {"parts": [{"part": "Mn", "count": 1, "Hirshfeld_charge_e": 0.35, "Hirshfeld_spin": 0.73}, {"part": "O", "count": 2, "distances_Å": {"Mn–O": 1.57}, "Hirshfeld_charge_e": -0.34, "Hirshfeld_spin": -0.04}, {"part": "O", "count": 1, "distances_Å": {"Mn–O": 1.6}, "Hirshfeld_charge_e": -0.38, "Hirshfeld_spin": 0.35}, {"part": "Cl", "count": 1, "distances_Å": {"Mn–Cl": 2.197}, "Hirshfeld_charge_e": -0.29, "Hirshfeld_spin": 0.0}], "angles_degrees": {"Cl–Mn–O": [103, 106], "O–Mn–O": [111, 118]}, "zero_point_energy_eV": 0.297, "harmonic_wavenumbers_cm⁻¹": "188 204 289 328 379 430 964 1004 1010", "atoms_Å": "Mn 0.000 0.000 0.000; O 0.461 -1.434 -0.442; O -1.532 0.229 0.256; O 0.585 1.115 -0.987; Cl 1.017 0.421 1.901"}}], "notes_on_the_results": {"doubts": ["ωB97M-V is 2.32 eV from CCSD(T) for e⁻ + MnO3Cl → MnO3⁺ (rearranged) + Cl⁻ + e⁻ (and over 0.35 eV for the vertical ionisation energy, the vertical electron affinity, the adiabatic electron affinity, the adiabatic ionisation energy and 11 more thresholds), so the main value is unsure.", "CCSD(T) is unsure, since its triples move it by 3.23 eV for e⁻ + MnO3Cl → MnO3⁺ (rearranged) + Cl + 2 e⁻ (and over 0.6 eV for the vertical electron affinity, the vertical ionisation energy, the adiabatic electron affinity, the adiabatic ionisation energy and 11 more thresholds).", "The double hybrid lies 5.69 eV outside the other functionals' range for the vertical ionisation energy (and over 0.6 eV for the vertical electron affinity, the adiabatic ionisation energy, the adiabatic electron affinity and 12 thresholds). Either side may be wrong, as where one determinant describes a species badly.", "In ωB97M-V, MnO3Cl⁺ is a mixture of spins (⟨S²⟩ is 1.30, against 0.75 for a pure doublet), and no energy is corrected for that.", "In the reference determinant of CCSD(T), MnO3Cl⁻ is a mixture of spins (⟨S²⟩ is 1.49, against 0.75 for a pure doublet), which makes CCSD(T) and B2GP-PLYP-D3(BJ) less sure.", "In B2GP-PLYP-D3(BJ), MnO3Cl⁻ slid away from the electronic state that it started in.", "The methods disagree on the spin of MnO2Cl: the singlet is lower in B2GP-PLYP-D3(BJ), by up to 0.93 eV. The relaxed MnO2Cl is taken as the triplet in every method.", "In the reference determinant of CCSD(T), MnO2Cl is a mixture of spins (⟨S²⟩ is 2.32, against 2.00 for a pure triplet), which makes CCSD(T) and B2GP-PLYP-D3(BJ) less sure.", "In ωB97M-V, MnO2Cl⁺ is a mixture of spins (⟨S²⟩ is 1.59, against 0.75 for a pure doublet), and no energy is corrected for that.", "The methods disagree on the spin of MnO2Cl⁻: the doublet is lower in B2GP-PLYP-D3(BJ), by up to 1.21 eV. The relaxed MnO2Cl⁻ is taken as the quartet in every method.", "In the reference determinant of B2GP-PLYP-D3(BJ), MnO2Cl⁻ is a mixture of spins (⟨S²⟩ is 4.70, against 3.75 for a pure quartet), which makes B2GP-PLYP-D3(BJ) less sure.", "In the reference determinant of CCSD(T), MnO3 is a mixture of spins (⟨S²⟩ is 1.66, against 0.75 for a pure doublet), which makes CCSD(T) less sure.", "In ωB97M-V, MnO3⁺ is a mixture of spins (⟨S²⟩ is 3.50, against 2.00 for a pure triplet), and no energy is corrected for that.", "In ωB97M-V, MnO3Cl⁺ at the neutral's structure is a mixture of spins (⟨S²⟩ is 0.93, against 0.75 for a pure doublet), and no energy is corrected for that.", "In the reference determinant of CCSD(T), MnO3Cl⁻ at the neutral's structure is a mixture of spins (⟨S²⟩ is 1.08, against 0.75 for a pure doublet), which makes CCSD(T) less sure.", "In ωB97M-V, MnO3Cl at the anion's structure is a mixture of spins (⟨S²⟩ is 0.29, against 0.00 for a pure singlet), and no energy is corrected for that.", "In B2GP-PLYP-D3(BJ) the vertical affinity is above the adiabatic one, by up to 3.43 eV in electronic energy, which a method's own lowest structures and states couldn't give. These are single points on ωB97X-D3(BJ)'s, so at least one of the two values is poor there."]}, "run_times": ["search over shapes, conformers and spins, with the learned potential OrbMol-v2, 3 runs (4 to 5 atoms): 17 to 18 s each on 4 vCPUs (AMD EPYC).", "ωB97X-D3(BJ) relaxations of a neutral species, with its vibrations, and its single points in four functionals and with spin–orbit coupling, and its ions at that structure, its Hartree–Fock orbitals and its dipole in small fields, in PySCF, 5 runs (1 to 5 atoms): 20 to 1,326 s each on 4 vCPUs (AMD EPYC).", "CCSD(T) in a quadruple-zeta basis, in PySCF, 18 runs (4 to 5 atoms): 77 to 1,521 s each on 16 vCPUs (AMD EPYC, Intel Xeon).", "search over the ions' shapes, conformers and spins, with the learned potential OrbMol-v2, 3 runs (4 to 5 atoms): 18 to 32 s each on 4 vCPUs (AMD EPYC).", "ωB97X-D3(BJ) relaxations of a cation, with its vibrations, and its single points in four functionals and with spin–orbit coupling, in PySCF, 5 runs (1 to 5 atoms): 7 to 1,226 s each on 4 vCPUs (AMD EPYC, Intel Xeon).", "ωB97X-D3(BJ) relaxations of an anion, with its vibrations, and its single points in four functionals and with spin–orbit coupling, in PySCF, 5 runs (1 to 5 atoms): 10 to 1,400 s each on 4 vCPUs (AMD EPYC).", "ωB97X-D3(BJ) relaxations of a cation, with a single point in ωB97M-V, in PySCF (4 atoms): 49 s on 4 vCPUs (AMD EPYC).", "CCSD(T) in a quadruple-zeta basis, in PySCF, 6 runs (1 atoms): 5 to 10 s each on 4 vCPUs (AMD EPYC).", "a repeat of a neutral's Hartree–Fock orbitals, in PySCF (5 atoms): 18 s on 16 vCPUs (AMD EPYC).", "a repeat of two charges' ωB97M-V single points, for the orbital between them, in PySCF (5 atoms): 113 s on 4 vCPUs (AMD EPYC)."]}